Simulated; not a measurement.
{"formula": "CuAg4Au4", "space_group": "I4/mmm", "property": "electric field gradients and quadrupole couplings", "method": {"name": "r²SCAN", "program": "dft", "known_error": "These runs use's own PAW data, which differ from the ground state's."}, "notes": ["The gradients are for atoms at rest. Vzz is the tensor's principal value of largest size. A coupling is the size of eQVzz/h, for the isotope's tabulated quadrupole moment Q (Stone, IAEA, INDC(NDS)-0833, 2021).", "Spin–orbit coupling is left out, which can move the gradients at and beside Au. In our tests it moved some heavy elements' by next to nothing, and Bi's in Bi₂Se₃ by over half."], "caution": "Some of these results are doubtful; see the notes after them.", "values": {"sites": {"Cu": {"Vzz_1e21_V_per_m2": 1.04, "asymmetry": 0.0, "isotope": "63Cu", "quadrupole_coupling_size_MHz": 5.55, "highest_NQR_line_MHz": 2.78}, "Ag": {"Vzz_1e21_V_per_m2": 1.97, "asymmetry": 0.5}, "Au": {"Vzz_1e21_V_per_m2": 1.67, "asymmetry": 0.51, "Vzz_axis": "at right angles to c (towards a neighbouring Ag)", "isotope": "197Au", "quadrupole_coupling_size_MHz": 22.0, "highest_NQR_line_MHz": 11.5}}}, "structure": {"cell": {"a": 8.571, "c": 4.112}, "sites": [["Cu", "2a", 0, 0, 0], ["Ag", "8h", 0.3371, 0.3371, 0], ["Au", "8i", 0.3265, 0, 0]], "relaxed_in": "r²SCAN", "starting_structure": "a calculated one from the Alexandria database"}, "ground_state": {"method": "r²SCAN", "program": "dft", "energy_above_hull_meV_per_atom": 39, "magnetic_order": "none"}, "notes_on_the_results": {"notes": ["By Löwdin's projections in the DFT code, Au's d orbitals hold 9.80 electrons, and dxy + dx²−y² − (dxz + dyz)/2 − dz² is −0.01, with z along the axis of Vzz. These counts move charge from anions to cations, so they compare only between sites with like neighbours, and to about 0.03 electron. A positive imbalance makes Vzz more positive, but uneven p orbitals, which aren't counted, often outweigh it.", "The gradient at Au is less sure than the known error says. Those of linear gold(I) were 11 to 38% too small, and those of square-planar gold(III) up to 1.9 mm/s off, most of all where the measured one is near zero.", "At Cu and Ag, a coarser mesh of k-points may change the gradient by up to a quarter, or by 0.04 × 10²¹ V/m² where it is small."]}, "run_times": {"this_property": ["r²SCAN single point with electric field gradients (9 atoms, 2,880 k-points): 64 s on 4 vCPUs (Intel Xeon).", "r²SCAN single point with electric field gradients on a coarser k-mesh as a check (9 atoms, 1,296 k-points): 48 s on 4 vCPUs (Intel Xeon).", "r²SCAN single point (9 atoms, 648 k-points): 59 s on 4 vCPUs (Intel Xeon).", "Together these used 11 vCPU-minutes."]}}